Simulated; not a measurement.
{"formula": "BiFeO", "space_group": "P2/c", "property": "magnetic ground state among collinear orders", "method": {"name": "r²SCAN+rVV10", "program": "dft", "known_error": "On oxides and halides that come out as metals without a U in our tests, it told rightly whether a magnet has a net moment or is an antiferromagnet in 25 of 44, and gave moments to 32 of 38 that have no magnetic order. Its competing phases and elements may have used any of our builds. Put on one zero, their energies agreed within 0.13 meV per atom in nine of ten, but about one magnetic run in fifty ended in another state."}, "notes": ["The moments are spins alone, and a site's is that within a sphere whose radius is about 0.4 of its atom's shortest bond.", "The values with spin–orbit coupling rest on a further run, with no atom moved and the spins started along c. All the others leave it out.", "Plain r²SCAN's moments in the antiferromagnetic metals that we tested were about right where the measured ones are large, but 1 to 2 μB too high where those are about 2 μB or less. Plain r²SCAN also gives moments, small or large, to many metals that have no magnetic order.", "Without a U, r²SCAN+rVV10 can turn an insulating oxide or halide with moments into a metal.", "r²SCAN puts the magnetic metals Cr, Fe and Co too low in energy beside many of their compounds, so this crystal's energy above the hull may be too high."], "caution": "Some of these results are doubtful; see the notes after them.", "values": {"magnetic_order": "antiferromagnetic", "kind_of_order_is_decided_in_this_method": false, "net_moment_μB_per_formula_unit": 0.0, "site_moments_μB": {"Bi": [0.04, -0.04], "Fe": [3.26, -3.26], "O": [0.08, -0.08]}, "with_spin_orbit": {"sizes_of_spin_moments_μB": {"Fe": 3.26}}, "without_it_on_the_same_k_points": {"sizes_of_spin_moments_μB": {"Fe": 3.26}}, "list_of_orders_from_another_structure_or_filling": [{"order": "spins opposed in 1/3 of the Fe–Fe pairs at 3.07 Å, 2/3 at 4.56 Å and 2/3 at 8.59 Å", "energy_meV_per_magnetic_atom": -32}, {"order": "spins opposed in 1/3 of the Fe–Fe pairs at 3.07 Å, all at 4.56 Å and 2/3 at 8.59 Å", "energy_meV_per_magnetic_atom": -30}, {"order": "the ground state's order (spins opposed in 1/3 of the Fe–Fe pairs at 3.07 Å, all at 4.56 Å and 1/3 at 8.59 Å)", "energy_meV_per_magnetic_atom": -24}, {"order": "spins opposed in 1/3 of the Fe–Fe pairs at 3.07 Å, 2/3 at 4.56 Å and 1/3 at 8.59 Å", "energy_meV_per_magnetic_atom": -18.3}, {"order": "parallel spins", "energy_meV_per_magnetic_atom": 0}, {"order": "spins opposed in all of the Fe–Fe pairs at 3.07 Å, all at 4.56 Å and none at 8.59 Å", "energy_meV_per_magnetic_atom": 80}]}, "structure": {"cell": {"a": 11.121, "b": 3.226, "c": 6.117, "beta": 99.03}, "sites": [["Bi", "4g", 0.1458, 0.1041, 0.0432], ["Fe", "4g", 0.3892, 0.251, 0.5654], ["O", "4g", 0.4108, 0.2515, 0.8803]], "relaxed_in": "r²SCAN+rVV10", "starting_structure": "a calculated one from the Alexandria database"}, "ground_state": {"method": "r²SCAN+rVV10", "program": "dft", "energy_above_hull_meV_per_atom": 225}, "notes_on_the_results": {"notes": ["By their coarse meshes of k-points, the list's energies can be several meV off.", "The runs in the list of orders had another structure, spin state or filling of the orbitals than the ground state, so their energies don't measure the coupling of its spins.", "The crystal's relaxation began in space group R-3m with 6 atoms in the primitive cell, and didn't keep that symmetry.", "The magnetic order is undecided, since the orders that were compared may have ended in different structures or states. The values are for the one that ends lowest. Spins are opposed in all of the Fe–Fe pairs at 3.07 Å and in none at 3.15 Å. The spins form alternating (101) layers, 2.5 Å apart.", "This is the lowest state found from 19 collinear starts. The list's distances and energies, per Fe, are from rougher runs with fewer k-points, on the structure to which parallel spins first relaxed. With the two compared states relaxed and with the full k-points, this state lies 89 meV per Fe below parallel spins. The order that is lowest in the list ends 25 meV per Fe above this one. The list leaves out further rough runs on this state's own structure, in which the closest order of another kind lies 116 meV per Fe above it. The list leaves out further states, from −5.0 up.", "This order ends lower than in the list, after a relaxation that strains the crystal by up to 5.2% and shifts atoms by up to 0.71 Å.", "Parallel spins end 122 meV per Fe lower from a later start than from their first one, which may come from another structure, other moments or another filling of the orbitals."]}}